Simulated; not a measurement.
{"formula": "BaAg2F6", "space_group": "C2/c", "property": "effective masses", "method": {"name": "r²SCAN without spin–orbit coupling or phonons, as the bare bands' conductivity masses, averaged over each edge's carriers at 300 K", "program": "The DFT code and BoltzTraP2 26.3.1"}, "notes": ["A carrier's mass is the harmonic mean over directions.", "The distance to the next band is the least at one k-point, among the states within 0.1 eV of the edge.", "The moments are held in their order, which a real crystal may have lost at 300 K. Another order, even of nearly the same energy, can halve or double a heavy mass.", "Values are capped at 50 mₑ. A heavier mass is only rough, and the interpolation's noise can make it far too light.", "Coordinates of k are in the reciprocal axes of the conventional cell.", "The remaining notes are on the crystal's structure and ground state.", "r²SCAN can choose the wrong magnetic order, or give one to a crystal that really has none."], "caution": "Some of these results are doubtful; see the notes after them.", "structure": {"cell": {"a": 13.022, "b": 8.382, "c": 6.137, "beta": 98.61}, "sites": [["Ag", "8f", 0.2295, 0.1507, 0.2666], ["Ba", "4e", 0, 0.7999, 0.25], ["F", "8f", 0.0983, 0.0521, 0.0907], ["F", "8f", 0.148, 0.2557, 0.5079], ["F", "8f", 0.1689, 0.3824, 0.9582]], "relaxed_in": "r²SCAN", "starting_structure": "a calculated one from the Alexandria database"}, "values": {"electron_mass_mₑ": 32, "electron_masses_by_direction_mₑ": {"at 25° from the normal to the ab plane": 16, "at 2° from [10−1]": "over 50", "along b": "over 50"}, "electron_density_of_states_mass_mₑ": 22, "effective_density_of_conduction_states_at_300_K_per_cm3": 2.6e+21, "conduction_bottom_at": "near k = (0.85, 0.02, −0.41)", "distance_to_the_next_conduction_band_of_its_spin_eV": 0.0, "hole_mass_mₑ": 19, "hole_masses_by_direction_mₑ": {"at 14° from the normal to the ab plane": 9.5, "at 14° from a": 25, "along b": "over 50"}, "hole_density_of_states_mass_mₑ": 13, "effective_density_of_valence_states_at_300_K_per_cm3": 1.2e+21, "valence_top_at": "Γ", "distance_to_the_next_valence_band_of_its_spin_eV": 0.0}, "ground_state": {"method": "r²SCAN", "program": "dft", "energy_above_hull_meV_per_atom": 83, "magnetic_order": "antiferromagnetic"}, "notes_on_the_results": {"notes": ["Electrons, whose edge lies at a point near k = (0.85, 0.02, −0.41): 16.4 mₑ at 25° from the normal to the ab plane, 50 at 2° from [10−1] and 78 along b, with a harmonic mean of 32.1. Their density-of-states mass, with all bands and valleys, is 22.1 mₑ. At the edge's own wavevector, the next band of its spin lies 0.02 eV higher. Among the states within 0.1 eV of the edge, that vertical distance falls to zero.", "Holes, whose edge lies at Γ: 9.51 mₑ at 14° from the normal to the ab plane, 24.7 at 14° from a and 65 along b, with a harmonic mean of 18.6. Their density-of-states mass, with all bands and valleys, is 13.2 mₑ. At the edge's own wavevector, the next band of its spin lies 0.05 eV lower. Among the states within 0.1 eV of the edge, that vertical distance falls to zero.", "The gap of these bands, 1.30 eV, is well under HSE06's, 3.06, so their edges may be other states than the real ones, or have other shapes.", "The remaining notes are on the crystal's structure and ground state.", "Without a U, the gap in r²SCAN of a compound with moments on an open d shell can be several times too narrow."], "on_the_method": {"known_error": "We have no test on magnets or on bands as narrow as its electrons' and holes', whose masses depend strongly on the functional, and whose real carriers often hop as small polarons."}}, "run_times": {"this_property": ["r²SCAN single point with band energies, 5 runs (18 atoms, 120 k-points, spin-polarised): from 27 s (bands at 1 k-point) to 98 s (bands at 320 k-points) on 16 vCPUs (AMD EPYC), summing to 5.7 min.", "BoltzTraP2, band interpolation and Boltzmann transport (18 atoms, 8 bands, 134 irreducible k-points): 6 s on 4 vCPUs (AMD EPYC).", "Together these used 91 vCPU-minutes."]}}